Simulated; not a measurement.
{"material": "amorphous SiO₂/largely crystalline HfO₂ with an oxide layer of 75% Ag and 25% B", "family": "dipole layers between amorphous silica and largely crystalline hafnia", "design": {"dopant": "B", "codopant": "Ag", "share": 75}, "added_cations_1e14_per_cm2": {"Ag": 5.44, "B": 1.81}, "method": "Learned potentials made this structure. NEP89 quenched the two films, and PET-MAD relaxed them, and then, with every mass set to 25 u, melted the middle of the stack at 5000 K, held it at 3200 K for 4.5 ps, cooled it to 1400 K in 9 ps and then to 100 K, and relaxed it. r²SCAN at 500 eV (PAW, Γ point, dipole correction) then relaxed it for up to 12 steps, towards 0.12 eV/Å. Atoms tagged 0 stayed where the potentials put them, and those tagged 2 moved as one body. The undoped stacks' and crystalline oxides' values were calculated beforehand in the DFT code, with the same PAW files. A threshold shift is the vacuum step of a blank, which is the same stack with a layer of HfO₂, less this stack's.", "check_against_measurements": "This method missed its check: for six elements, differences between mean shifts were 0.32 V off, where 0.25 was allowed and predicting no change gives 0.44. That supports a large change's direction, and not its size. The other quantities are unchecked. No measured shift was compared for Ag. No measured shift was compared for B.", "limits": "There is no silicon channel, gate metal or fixed charge, and the layer was put at the interface by hand. The potentials have no explicit long-range electrostatics. PET-MAD's energies favour large dipoles more than r²SCAN's do, so it probably exaggerates differences between layers. The slab's free faces can set its gap. The melt's height is fixed by an assumed volume for each oxide, which the added thickness mostly repeats.", "note": "This is one small glass. Its step scatters from glass to glass by 0.6 to 1.2 V, depending on the layer, so only the mean of many is a prediction. A state's shares are as the DFT code divides it among the atoms, and another division would give other shares.", "zero_of_the_shifts": "The blank only adds HfO₂ to HfO₂, which should shift nothing, yet its vacuum step lies 0.26 ± 0.05 V from that of the stack with no layer, for an unknown cause. So the zero of these shifts is unsure by about that much, and those from the blank were mostly more negative than the measured ones.", "threshold_shift_of_all_cells_V": {"mean": -0.777, "standard_error": 0.094, "cells": 124, "mean_from_the_stack_with_no_layer": -0.51}, "r2SCAN": {"vacuum_step_hafnia_less_silica_eV": -1.758, "slab_gap_eV": 2.369, "highest_filled_state_shares": {"O": 0.36, "Si": 0.01, "Hf": 0.03, "Ag": 0.59, "B": 0.0}, "lowest_empty_state_shares": {"O": 0.43, "Si": 0.03, "Hf": 0.06, "Ag": 0.48, "B": 0.01}, "threshold_shift_V": 0.165, "largest_force_left_eV_per_angstrom": 0.086, "dopants": {"Ag": {"effective_coordination_number": 3.25, "oxygen_bond_angstrom": 2.344, "share_of_its_oxygens_on_Si": 0.5, "share_of_its_oxygens_on_Hf": 0.56}, "B": {"effective_coordination_number": 2.98, "oxygen_bond_angstrom": 1.372, "share_of_its_oxygens_on_Si": 0.17, "share_of_its_oxygens_on_Hf": 0.83}}, "Si_O_Si_bridges": 45, "oxygens_on_one_Si": 6, "O_O_bonds": 0}, "structure_from_the_learned_potentials": {"cell_angstrom": [10.5, 10.5, 28.0], "elements": "O O O Si O Si O Si O O O Si Si O Si O Si O O Si O O O Si Si O O O Si Si O Si O Si O Si O Si O Si O O Si O Si O O O O Si O O O O O O O O O O Si O Si O Si O O O O O Si O O O O O Hf O Hf Hf Hf Hf O O O O Hf O O Hf O O Hf O O Hf O O Hf O O O Hf O O O O Hf O Hf Hf O O O Hf O Hf O Hf O Hf O O Hf O O O O O O O O O O Hf Hf O Hf O Hf O O Hf O Ag Ag O O B Ag B O O O Ag Ag Ag O", "tags": "00010110010111000001011011011100011010101001101101001010110000110101000111112111221121212222221222112111212122122211121211122221211211212212211211111111111111", "positions_angstrom": [[5.747, 2.725, 7.381], [1.735, 3.892, 5.413], [0.318, 4.396, 7.559], [6.676, 2.658, 8.705], [6.294, 5.914, 7.241], [4.138, 2.797, 13.095], [1.588, 4.133, 9.994], [0.259, 4.372, 5.932], [9.318, 0.576, 5.151], [9.224, 4.003, 14.554], [5.131, 6.697, 5.146], [9.426, 8.902, 10.567], [0.616, 5.029, 9.041], [0.194, 1.534, 12.424], [8.843, 1.992, 5.811], [10.344, 5.91, 5.529], [7.461, 5.685, 8.343], [9.013, 8.357, 5.791], [1.593, 8.544, 7.515], [6.859, 10.178, 9.61], [6.5, 4.325, 5.19], [7.12, 1.042, 8.705], [9.312, 10.032, 11.712], [5.953, 2.95, 5.792], [1.556, 8.065, 9.051], [5.739, 9.076, 9.233], [3.918, 0.04, 8.378], [9.762, 5.193, 9.912], [9.93, 4.881, 13.358], [4.233, 8.968, 8.692], [9.634, 3.344, 5.321], [9.035, 6.769, 5.993], [1.346, 0.962, 8.183], [1.94, 4.335, 11.579], [5.656, 2.311, 12.654], [6.416, 5.857, 5.612], [0.366, 8.832, 9.823], [2.049, 9.017, 6.032], [6.008, 2.756, 10.182], [10.226, 0.905, 8.214], [7.417, 6.243, 9.887], [4.352, 7.884, 7.484], [3.193, 3.701, 6.141], [1.315, 6.48, 8.951], [8.733, 6.005, 10.853], [0.735, 9.336, 5.175], [3.032, 8.43, 9.661], [3.496, 1.678, 14.023], [9.304, 1.963, 7.38], [6.561, 1.83, 11.409], [8.743, 6.346, 7.566], [9.842, 10.011, 7.487], [0.595, 4.104, 12.501], [4.4, 3.028, 5.228], [8.2, 9.273, 9.572], [3.531, 5.275, 6.622], [4.556, 4.159, 13.931], [3.132, 3.266, 11.905], [7.236, 1.981, 5.476], [2.794, 10.474, 6.14], [9.833, 9.723, 5.887], [7.792, 6.409, 5.038], [9.574, 1.146, 11.408], [8.16, 2.003, 11.666], [3.943, 6.858, 6.248], [9.849, 1.167, 9.778], [7.516, 4.09, 8.66], [9.234, 7.472, 11.276], [2.828, 7.73, 5.435], [3.059, 2.506, 7.263], [2.815, 0.906, 7.493], [6.366, 0.255, 11.059], [2.413, 5.839, 11.969], [0.477, 5.192, 17.285], [2.32, 8.065, 19.218], [9.261, 5.517, 19.091], [0.539, 5.639, 22.532], [1.604, 8.72, 12.704], [1.956, 7.037, 13.473], [0.367, 1.492, 18.809], [2.29, 8.304, 21.427], [7.538, 5.64, 22.532], [5.88, 2.899, 19.344], [5.863, 0.42, 18.601], [7.54, 6.892, 20.948], [5.799, 7.99, 19.335], [9.288, 8.303, 21.43], [2.381, 8.514, 15.456], [7.537, 4.168, 21.144], [5.786, 3.052, 21.434], [0.538, 9.419, 21.144], [9.287, 4.492, 22.959], [7.54, 0.388, 22.538], [7.536, 1.642, 20.956], [0.445, 2.708, 17.21], [0.538, 0.387, 22.538], [5.793, 9.741, 22.96], [2.288, 4.49, 22.962], [2.164, 3.944, 17.446], [0.728, 10.396, 17.708], [7.541, 9.421, 21.141], [7.745, 8.064, 17.191], [7.555, 6.835, 18.768], [3.312, 0.119, 17.837], [5.783, 1.684, 22.911], [9.221, 10.257, 15.656], [2.287, 6.932, 22.9], [0.493, 6.619, 18.797], [5.788, 6.935, 22.902], [4.037, 5.64, 22.53], [5.969, 4.036, 17.554], [4.035, 4.167, 21.142], [9.286, 9.739, 22.962], [9.29, 1.682, 22.911], [2.194, 9.1, 17.422], [7.641, 5.298, 17.214], [7.437, 1.463, 18.878], [2.286, 1.68, 22.913], [9.363, 9.28, 17.32], [5.786, 4.494, 22.956], [4.2, 1.518, 18.819], [5.68, 5.544, 18.814], [9.304, 8.029, 19.301], [2.286, 3.05, 21.437], [0.538, 6.892, 20.947], [4.039, 6.892, 20.947], [2.291, 9.738, 22.958], [2.829, 4.467, 15.611], [9.291, 6.933, 22.904], [9.028, 0.298, 18.677], [3.908, 7.607, 16.958], [0.538, 1.64, 20.955], [2.544, 5.494, 18.694], [0.417, 7.906, 17.271], [9.286, 3.052, 21.436], [4.161, 6.851, 18.879], [4.035, 1.641, 20.955], [5.791, 8.304, 21.428], [4.12, 3.029, 17.465], [4.04, 0.387, 22.538], [4.043, 9.42, 21.144], [9.304, 2.843, 19.267], [9.273, 4.138, 17.602], [0.538, 4.167, 21.145], [2.697, 10.415, 13.207], [1.274, 2.168, 14.274], [7.564, 2.728, 17.262], [2.19, 2.553, 19.2], [4.111, 4.628, 15.162], [9.133, 1.789, 14.941], [3.424, 7.636, 15.642], [3.764, 6.864, 14.596], [5.172, 5.012, 15.971], [0.19, 6.211, 13.908], [6.995, 4.113, 14.153], [6.309, 7.051, 15.844], [10.498, 9.791, 13.934], [8.663, 5.225, 12.294]]}, "structure_after_r2SCAN": {"cell_angstrom": [10.5, 10.5, 28.0], "elements": "O O O Si O Si O Si O O O Si Si O Si O Si O O Si O O O Si Si O O O Si Si O Si O Si O Si O Si O Si O O Si O Si O O O O Si O O O O O O O O O O Si O Si O Si O O O O O Si O O O O O Hf O Hf Hf Hf Hf O O O O Hf O O Hf O O Hf O O Hf O O Hf O O O Hf O O O O Hf O Hf Hf O O O Hf O Hf O Hf O Hf O O Hf O O O O O O O O O O Hf Hf O Hf O Hf O O Hf O Ag Ag O O B Ag B O O O Ag Ag Ag O", "tags": "00010110010111000001011011011100011010101001101101001010110000110101000111112111221121212222221222112111212122122211121211122221211211212212211211111111111111", "positions_angstrom": [[5.747, 2.725, 7.381], [1.735, 3.892, 5.413], [0.318, 4.396, 7.559], [6.69, 2.65, 8.696], [6.294, 5.914, 7.241], [4.152, 2.816, 13.009], [1.587, 4.113, 9.952], [0.259, 4.372, 5.932], [9.318, 0.576, 5.151], [9.476, 4.326, 14.634], [5.131, 6.697, 5.146], [9.446, 8.922, 10.528], [0.628, 5.033, 9.028], [0.26, 1.613, 12.324], [8.843, 1.992, 5.811], [10.344, 5.91, 5.529], [7.461, 5.685, 8.343], [9.013, 8.357, 5.791], [1.593, 8.544, 7.515], [6.89, 10.157, 9.553], [6.5, 4.325, 5.19], [7.122, 1.028, 8.66], [9.327, 10.062, 11.663], [5.953, 2.95, 5.792], [1.573, 8.063, 9.046], [5.757, 9.068, 9.195], [3.918, 0.04, 8.378], [9.778, 5.213, 9.902], [10.127, 5.084, 13.334], [4.242, 8.97, 8.683], [9.634, 3.344, 5.321], [9.035, 6.769, 5.993], [1.346, 0.962, 8.183], [2.017, 4.37, 11.51], [5.604, 2.13, 12.627], [6.416, 5.857, 5.612], [0.376, 8.845, 9.786], [2.049, 9.017, 6.032], [6.061, 2.72, 10.191], [10.226, 0.905, 8.214], [7.423, 6.232, 9.897], [4.352, 7.884, 7.484], [3.193, 3.701, 6.141], [1.326, 6.482, 8.94], [8.761, 6.032, 10.837], [0.735, 9.336, 5.175], [3.049, 8.423, 9.656], [3.387, 1.854, 14.009], [9.304, 1.963, 7.38], [6.577, 1.766, 11.409], [8.743, 6.346, 7.566], [9.842, 10.011, 7.487], [0.716, 4.191, 12.511], [4.4, 3.028, 5.228], [8.232, 9.261, 9.512], [3.531, 5.275, 6.622], [4.752, 4.226, 13.629], [3.188, 3.272, 11.782], [7.236, 1.981, 5.476], [2.794, 10.474, 6.14], [9.833, 9.723, 5.887], [7.792, 6.409, 5.038], [9.599, 1.169, 11.383], [8.169, 1.99, 11.739], [3.943, 6.858, 6.248], [9.819, 1.201, 9.756], [7.516, 4.09, 8.66], [9.232, 7.507, 11.252], [2.828, 7.73, 5.435], [3.059, 2.506, 7.263], [2.815, 0.906, 7.493], [6.447, 0.2, 11.023], [2.527, 5.879, 11.793], [0.762, 5.431, 16.746], [2.589, 8.346, 18.668], [9.508, 5.783, 18.454], [0.804, 5.902, 21.962], [1.646, 8.824, 12.369], [2.166, 7.225, 13.207], [0.62, 1.76, 18.231], [2.556, 8.567, 20.858], [7.803, 5.903, 21.962], [6.148, 3.168, 18.782], [6.119, 0.712, 17.989], [7.805, 7.155, 20.379], [6.061, 8.266, 18.78], [9.554, 8.566, 20.861], [2.639, 8.692, 14.955], [7.802, 4.431, 20.575], [6.051, 3.315, 20.865], [0.803, 9.681, 20.575], [9.552, 4.755, 22.39], [7.805, 0.65, 21.968], [7.802, 1.904, 20.387], [0.76, 2.929, 16.603], [0.804, 0.65, 21.969], [6.058, 10.003, 22.39], [2.554, 4.753, 22.392], [2.43, 4.231, 16.925], [0.945, 10.654, 17.107], [7.806, 9.684, 20.571], [8.0, 8.267, 16.647], [7.8, 7.059, 18.206], [3.49, 0.393, 17.384], [6.049, 1.947, 22.341], [9.225, 10.456, 15.206], [2.552, 7.195, 22.33], [0.741, 6.847, 18.244], [6.054, 7.198, 22.332], [4.302, 5.903, 21.961], [6.219, 4.315, 17.016], [4.3, 4.43, 20.572], [9.552, 10.002, 22.393], [9.555, 1.945, 22.341], [2.421, 9.356, 16.89], [7.846, 5.552, 16.667], [7.706, 1.735, 18.295], [2.551, 1.943, 22.343], [9.595, 9.503, 16.846], [6.051, 4.757, 22.387], [4.461, 1.792, 18.248], [5.922, 5.804, 18.299], [9.558, 8.29, 18.756], [2.552, 3.312, 20.867], [0.803, 7.154, 20.377], [4.304, 7.155, 20.377], [2.556, 10.001, 22.388], [3.045, 4.971, 15.145], [9.556, 7.196, 22.334], [9.29, 0.554, 18.178], [4.259, 7.964, 16.434], [0.803, 1.903, 20.385], [2.803, 5.778, 18.172], [0.676, 8.146, 16.739], [9.552, 3.315, 20.866], [4.436, 7.14, 18.318], [4.301, 1.904, 20.385], [6.056, 8.567, 20.858], [4.372, 3.298, 16.878], [4.306, 0.65, 21.968], [4.308, 9.683, 20.574], [9.577, 3.109, 18.649], [9.518, 4.402, 16.877], [0.804, 4.43, 20.575], [2.627, 10.659, 12.887], [1.102, 2.128, 14.347], [7.787, 2.969, 16.66], [2.446, 2.856, 18.655], [4.345, 4.936, 14.743], [8.846, 1.97, 14.43], [3.798, 7.942, 15.122], [4.196, 7.246, 14.045], [5.407, 5.374, 15.5], [0.372, 6.462, 13.705], [7.115, 4.376, 13.773], [6.616, 7.41, 15.133], [10.6, 9.702, 13.757], [8.773, 5.278, 12.309]]}, "run_times": ["melt and quench of 2 cells with the learned potential PET-MAD, 64 runs (158 atoms): 3,214 to 6,331 s each on 4 vCPUs (AMD EPYC, Intel Xeon).", "r²SCAN relaxation, 126 runs (158 atoms): 135 to 856 s each on 16 vCPUs (AMD EPYC, Intel Xeon).", "HSE06 single point, 4 runs (158 atoms): 378 to 540 s each on 16 vCPUs (AMD EPYC)."]}